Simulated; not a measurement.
{"formula": "Tl3SbO7", "space_group": "Cmcm", "property": "plasma frequency and Fermi velocity", "method": {"name": "r²SCAN", "program": "The DFT code and BoltzTraP2 26.3.1", "known_error": "In our tests on 28 metals, its plasma frequencies missed the measured ones by 13% in the median and were mostly too high, most of all in the magnets Fe and FeSn, at 1.7 and 2.6 times the measured."}, "notes": ["BoltzTraP2 interpolated the bands from 2223 irreducible k-points. The sums over the Fermi surface are at 300 K, without spin–orbit coupling. The plasma frequency is Drude's, unscreened. All electrons are taken to have one mean free path λ, which isn't calculated. Correlations that make electrons heavier are left out."], "caution": "Some of these results are doubtful; see the notes after them.", "structure": {"cell": {"a": 7.396, "b": 10.563, "c": 7.477}, "sites": [["Tl", "4a", 0, 0, 0], ["Tl", "8g", 0.2393, 0.2635, 0.25], ["Sb", "4b", 0, 0.5, 0], ["O", "4c", 0, 0.1398, 0.25], ["O", "4c", 0, 0.4477, 0.25], ["O", "4c", 0, 0.874, 0.25], ["O", "16h", 0.1965, 0.3737, 0.523]], "relaxed_in": "r²SCAN", "starting_structure": "a calculated one from the Alexandria database"}, "values": {"plasma_frequency_eV": 0.74, "rms_fermi_velocity_1e5_m_per_s": 2.96, "resistivity_times_mean_free_path_1e-16_ohm_m2": 411, "lowest_plasma_frequency_eV": 0.7, "highest_plasma_frequency_eV": 0.77, "resistivity_times_mean_free_path_along_best_axis_1e-16_ohm_m2": 296, "resistivity_times_mean_free_path_along_worst_axis_1e-16_ohm_m2": 648}, "ground_state": {"method": "r²SCAN", "program": "dft", "energy_above_hull_meV_per_atom": 5, "magnetic_order": "none"}, "notes_on_the_results": {"notes": ["The plasma frequency is 0.77 eV along a, 0.76 along c and 0.70 along b, with a root mean square of 0.74. On their own k-mesh, these sums have 0.032 states per eV and atom at the Fermi level.", "The resistivity times λ is 296 × 10⁻¹⁶ Ω m² along a, 421 along c and 648 along b, with a harmonic mean of 411.", "In this method it has few carriers, whose number rests on a slight overlap of the bands, so these figures are only rough.", "The remaining notes are on the crystal's structure and ground state.", "The ground state's bands, in r²SCAN, touch or overlap only slightly, and that functional can close a real gap."]}, "run_times": {"this_property": ["r²SCAN single point with band energies, 10 runs (22 atoms, 180 k-points): from 15 s (bands at 320 k-points) to 1.7 min (bands at 1,111 k-points) on 16 vCPUs, summing to 9.2 min.", "BoltzTraP2, band interpolation and Boltzmann transport, 5 runs (22 atoms): from 3 s (4 bands, 60 irreducible k-points) to 24 s (5 bands, 2,223 irreducible k-points) on 4 vCPUs (Intel Xeon), summing to 45 s.", "Together these used 2.5 vCPU-hours."]}}